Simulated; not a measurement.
{"formula": "YB4", "space_group": "P4/mbm", "property": "formation and cohesive energy", "units": {"formation energy": "eV per atom", "cohesive energy": "eV per atom"}, "notes": ["These energies are for 0 K, without zero-point motion, and without spin–orbit coupling unless their method names it.", "The starting structure is a calculated one from the Materials Project, with 20 atoms in the primitive cell.", "A method without structure_from relaxed the crystal itself. Its time sums all of its runs on this crystal, with any search of magnetic orders. A method with structure_from starts from that ground state, whose runs its time leaves out, and so does one with relaxed_again_from, which then relaxes the crystal by its own method. Runs on elements and free atoms, which many crystals share, are mostly left out too. Machines differ, so like runs' times can differ severalfold. K-points are counted before symmetry."], "calculated": {"learned potentials": [{"method": "MACE-MPA-0 (a learned potential that was trained on PBE), at its own relaxed structure and not DFT's", "program": "UPET 0.3.1; MACE 0.3.16; ASE 3.30", "values": {"formation energy": -0.601}, "vCPU_hours": 0.25, "longest_run": "The learned potentials MACE-MPA-0, PET-MAD, PET-OMat and PET-OMATPES, relaxation in each (20 atoms): 40 s on 4 vCPUs (AMD EPYC)", "time_is_shared_with": ["PET-MAD", "PET-OMATPES", "PET-OMat"]}, {"method": "PET-MAD (a learned potential that was trained on r²SCAN), at its own relaxed structure and not DFT's", "program": "UPET 0.3.1; MACE 0.3.16; ASE 3.30", "values": {"formation energy": -0.679}, "vCPU_hours": 0.25, "longest_run": "The learned potentials MACE-MPA-0, PET-MAD, PET-OMat and PET-OMATPES, relaxation in each (20 atoms): 40 s on 4 vCPUs (AMD EPYC)", "time_is_shared_with": ["PET-OMATPES", "PET-OMat", "MACE-MPA-0"]}, {"method": "PET-OMat (a learned potential that was trained on PBE), at its own relaxed structure and not DFT's", "program": "UPET 0.3.1; MACE 0.3.16; ASE 3.30", "values": {"formation energy": -0.586}, "vCPU_hours": 0.25, "longest_run": "The learned potentials MACE-MPA-0, PET-MAD, PET-OMat and PET-OMATPES, relaxation in each (20 atoms): 40 s on 4 vCPUs (AMD EPYC)", "time_is_shared_with": ["PET-MAD", "PET-OMATPES", "MACE-MPA-0"]}, {"method": "PET-OMATPES (a learned potential that was trained on r²SCAN), at its own relaxed structure and not DFT's", "program": "UPET 0.3.1; MACE 0.3.16; ASE 3.30", "values": {"formation energy": -0.666}, "vCPU_hours": 0.25, "longest_run": "The learned potentials MACE-MPA-0, PET-MAD, PET-OMat and PET-OMATPES, relaxation in each (20 atoms): 40 s on 4 vCPUs (AMD EPYC)", "time_is_shared_with": ["PET-MAD", "PET-OMat", "MACE-MPA-0"]}], "the local density approximation": [{"method": "LDA", "program": "our DFT code", "notes": ["Its PAW files were made for PBE, and in tests two programs' LDA formation energies typically differed by 0.01 eV per atom, and by 0.02 in oxides."], "values": {"formation energy": -0.639}, "vCPU_hours": 0.16, "longest_run": "Our DFT code, LDA relaxation (20 atoms, 192 k-points, 5 steps): 23 s on 16 vCPUs (Intel Xeon)"}], "GGAs": [{"method": "BLYP", "program": "our DFT code", "values": {"formation energy": -0.586}, "vCPU_hours": 0.076, "longest_run": "Our DFT code, BLYP single point (20 atoms, 160 k-points, spin-polarised, light settings): 13 s on 4 vCPUs (Intel Xeon)"}, {"method": "PBE", "program": "VASP 6.6.1", "values": {"formation energy": -0.601}}, {"method": "PBE", "program": "our DFT code", "values": {"formation energy": -0.601}, "vCPU_hours": 0.082, "longest_run": "Our DFT code, PBE single point (20 atoms, 160 k-points, spin-polarised, light settings): 12 s on 4 vCPUs (Intel Xeon)"}, {"method": "PBEsol", "program": "our DFT code", "values": {"formation energy": -0.625}, "vCPU_hours": 0.071, "longest_run": "Our DFT code, PBEsol single point (20 atoms, 160 k-points, spin-polarised, light settings): 10 s on 4 vCPUs (Intel Xeon)"}, {"method": "PBEsol", "program": "VASP 6.6.1", "values": {"formation energy": -0.625}}, {"method": "revPBE", "program": "our DFT code", "values": {"formation energy": -0.589}, "vCPU_hours": 0.064, "longest_run": "Our DFT code, revPBE single point (20 atoms, 400 k-points): 8 s on 4 vCPUs (AMD EPYC)"}, {"method": "RPBE", "program": "our DFT code", "values": {"formation energy": -0.585}, "vCPU_hours": 0.11, "longest_run": "Our DFT code, RPBE single point (20 atoms, 160 k-points, spin-polarised, light settings): 13 s on 4 vCPUs (Intel Xeon)"}], "GGAs with dispersion forces": [{"method": "BEEF-vdW", "program": "VASP 6.6.1", "values": {"formation energy": -0.598}}, {"method": "optB86b-vdW", "program": "VASP 6.6.1", "values": {"formation energy": -0.632}}, {"method": "PBE+D3", "program": "our DFT code", "values": {"formation energy": -0.64}, "vCPU_hours": 0.14, "longest_run": "Our DFT code, PBE+D3 single point with band energies (20 atoms, 216 k-points, bands at 138 k-points): 21 s on 16 vCPUs (Intel Xeon)"}, {"method": "rev-vdW-DF2", "program": "VASP 6.6.1", "values": {"formation energy": -0.625}}, {"method": "revPBE+D3", "program": "our DFT code", "values": {"formation energy": -0.658}, "vCPU_hours": 0.073, "longest_run": "Our DFT code, revPBE+D3 single point (20 atoms, 160 k-points, spin-polarised, light settings): 12 s on 4 vCPUs (Intel Xeon)"}, {"method": "rVV10", "program": "VASP 6.6.1", "values": {"formation energy": -0.574}}, {"method": "vdW-DF-cx", "program": "VASP 6.6.1", "values": {"formation energy": -0.638}}, {"method": "vdW-DF2", "program": "VASP 6.6.1", "values": {"formation energy": -0.556}}, {"method": "vdW-DF3-opt2", "program": "VASP 6.6.1", "values": {"formation energy": -0.628}}, {"method": "BEEF-vdW, with its ensemble's spread", "program": "VASP 6.6.1", "relaxed_again_from": "r²SCAN", "uncertainty_of_the_calculation": {"formation energy": 0.07}, "values": {"formation energy": -0.598}}], "meta-GGAs": [{"method": "LAK", "program": "VASP 6.6.1", "values": {"formation energy": -0.609}, "notes_on_the_results": {"notes": ["Its formation energy is from hcp Y (space group P6_3/mmc, ferromagnetic in LAK, unlike the real metal) and α-rhombohedral B (space group R-3m)."]}}, {"method": "MS2", "program": "VASP 6.6.1", "values": {"formation energy": -0.611}, "notes_on_the_results": {"notes": ["Its formation energy is from hcp Y (space group P6_3/mmc, ferromagnetic in MS2, unlike the real metal) and α-rhombohedral B (space group R-3m)."]}}, {"method": "revTPSS", "program": "VASP 6.6.1", "notes": ["In our tests this functional took one or more elements, which it isn't run on, to energies that seem too low by over 0.1 eV per atom. A compound could do the same."], "values": {"formation energy": -0.649}}, {"method": "r²SCAN", "program": "our DFT code", "values": {"formation energy": -0.66, "cohesive energy": 6.44}, "vCPU_hours": 0.15, "longest_run": "Our DFT code, r²SCAN single point (20 atoms, 160 k-points, light settings): 17 s on 4 vCPUs (Intel Xeon)", "notes_on_the_results": {"notes": ["Its formation energy is from hcp Y (space group P6_3/mmc, ferromagnetic in r²SCAN, unlike the real metal; the moments lower it by about 40 meV per atom) and α-rhombohedral B (space group R-3m)."]}}, {"method": "r²SCAN", "program": "VASP 6.6.1", "values": {"formation energy": -0.662, "cohesive energy": 6.42}, "notes_on_the_results": {"notes": ["Its formation energy is from hcp Y (space group P6_3/mmc, ferromagnetic in r²SCAN, unlike the real metal; the moments lower it by about 40 meV per atom) and α-rhombohedral B (space group R-3m)."]}}, {"method": "r²SCAN", "program": "ABINIT 10.8.3", "values": {"formation energy": -0.661}, "notes_on_the_results": {"notes": ["Its formation energy is from hcp Y (space group P6_3/mmc, ferromagnetic in r²SCAN, unlike the real metal; the moments lower it by about 40 meV per atom) and α-rhombohedral B (space group R-3m)."]}}, {"method": "r²SCAN+D3", "program": "our DFT code", "values": {"formation energy": -0.678}, "vCPU_hours": 0.25, "longest_run": "Our DFT code, r²SCAN+D3 single point with band energies (20 atoms, 216 k-points, bands at 115 k-points): 31 s on 16 vCPUs (Intel Xeon)", "notes_on_the_results": {"notes": ["Its formation energy is from hcp Y (space group P6_3/mmc, ferromagnetic in r²SCAN+D3, unlike the real metal; the moments lower it by about 40 meV per atom) and α-rhombohedral B (space group R-3m)."]}}, {"method": "r²SCAN+D4", "program": "our DFT code", "values": {"formation energy": -0.676}, "vCPU_hours": 0.19, "longest_run": "Our DFT code, r²SCAN+D4 relaxation (20 atoms, 180 k-points, 6 steps): 24 s on 16 vCPUs (Intel Xeon)", "notes_on_the_results": {"notes": ["Its formation energy is from hcp Y (space group P6_3/mmc, ferromagnetic in r²SCAN+D4, unlike the real metal; the moments lower it by about 40 meV per atom) and α-rhombohedral B (space group R-3m)."]}}, {"method": "r²SCAN+rVV10", "program": "our DFT code", "values": {"formation energy": -0.672, "cohesive energy": 6.58}, "vCPU_hours": 0.13, "longest_run": "Our DFT code, r²SCAN+rVV10 single point (20 atoms, 160 k-points, light settings): 9 s on 4 vCPUs (Intel Xeon)", "notes_on_the_results": {"notes": ["Its formation energy is from hcp Y (space group P6_3/mmc, ferromagnetic in r²SCAN+rVV10, unlike the real metal; the moments lower it by about 40 meV per atom) and α-rhombohedral B (space group R-3m)."]}}, {"method": "SCAN", "program": "VASP 6.6.1", "values": {"formation energy": -0.636}, "notes_on_the_results": {"notes": ["Its formation energy is from hcp Y (space group P6_3/mmc, ferromagnetic in SCAN, unlike the real metal) and α-rhombohedral B (space group R-3m)."]}}], "hybrid functionals": [{"method": "B3LYP", "program": "our DFT code", "values": {"formation energy": -0.625}, "vCPU_hours": 0.54, "longest_run": "Our DFT code, B3LYP relaxation (20 atoms, 54 k-points, 5 steps): 94 s on 16 vCPUs (AMD EPYC)", "notes_on_the_results": {"notes": ["Its formation energy is from hcp Y (space group P6_3/mmc, antiferromagnetic in the lowest state that our search found in B3LYP, unlike the real metal) and α-rhombohedral B (space group R-3m)."]}}, {"method": "HSE06", "program": "our DFT code", "values": {"formation energy": -0.638}, "vCPU_hours": 0.47, "longest_run": "Our DFT code, HSE06 relaxation (20 atoms, 54 k-points, 6 steps): 77 s on 16 vCPUs (AMD EPYC)", "notes_on_the_results": {"notes": ["Its formation energy is from hcp Y (space group P6_3/mmc, ferromagnetic in the lowest state that our search found in HSE06, unlike the real metal; the moments lower it by about 50 meV per atom) and α-rhombohedral B (space group R-3m)."]}}, {"method": "HSE06", "program": "VASP 6.6.1", "values": {"formation energy": -0.639}, "notes_on_the_results": {"notes": ["Its formation energy is from hcp Y (space group P6_3/mmc, ferromagnetic in the lowest state that our search found in HSE06, unlike the real metal; the moments lower it by about 50 meV per atom) and α-rhombohedral B (space group R-3m)."]}}, {"method": "HSE06+D3", "program": "our DFT code", "values": {"formation energy": -0.704}, "vCPU_hours": 0.54, "longest_run": "Our DFT code, HSE06+D3 relaxation (20 atoms, 54 k-points, 6 steps): 89 s on 16 vCPUs (AMD EPYC)", "notes_on_the_results": {"notes": ["Its formation energy is from hcp Y (space group P6_3/mmc, antiferromagnetic in the lowest state that our search found in HSE06+D3, unlike the real metal) and α-rhombohedral B (space group R-3m)."]}}, {"method": "HSEsol", "program": "our DFT code", "values": {"formation energy": -0.657}, "vCPU_hours": 0.54, "longest_run": "Our DFT code, HSEsol relaxation (20 atoms, 54 k-points, 6 steps): 91 s on 16 vCPUs (AMD EPYC)", "notes_on_the_results": {"notes": ["Its formation energy is from hcp Y (space group P6_3/mmc, ferromagnetic in the lowest state that our search found in HSEsol, unlike the real metal) and α-rhombohedral B (space group R-3m)."]}}, {"method": "PBE0", "program": "our DFT code", "values": {"formation energy": -0.634}, "vCPU_hours": 0.57, "longest_run": "Our DFT code, PBE0 relaxation (20 atoms, 54 k-points, 5 steps): 80 s on 16 vCPUs (AMD EPYC)", "notes_on_the_results": {"notes": ["Its formation energy is from hcp Y (space group P6_3/mmc, ferromagnetic in the lowest state that our search found in PBE0, unlike the real metal) and α-rhombohedral B (space group R-3m)."]}}, {"method": "r²SCAN0", "program": "our DFT code", "values": {"formation energy": -0.666}, "vCPU_hours": 0.63, "longest_run": "Our DFT code, r²SCAN0 relaxation (20 atoms, 54 k-points, 6 steps): 1.9 min on 16 vCPUs (AMD EPYC)", "notes_on_the_results": {"notes": ["Its formation energy is from hcp Y (space group P6_3/mmc, antiferromagnetic in the lowest state that our search found in r²SCAN0, unlike the real metal) and α-rhombohedral B (space group R-3m)."]}}, {"method": "r²SCANh", "program": "our DFT code", "values": {"formation energy": -0.663}, "vCPU_hours": 0.49, "longest_run": "Our DFT code, r²SCANh relaxation (20 atoms, 54 k-points, 6 steps): 80 s on 16 vCPUs (AMD EPYC)", "notes_on_the_results": {"notes": ["Its formation energy is from hcp Y (space group P6_3/mmc, ferromagnetic in the lowest state that our search found in r²SCANh, unlike the real metal; the moments lower it by about 75 meV per atom) and α-rhombohedral B (space group R-3m)."]}}], "the RPA": [{"method": "RPA", "program": "VASP 6.6.1", "structure_from": "r²SCAN", "uncertainty_of_the_calculation": {"formation energy": 0.03, "cohesive energy": 0.07}, "notes": ["The RPA's orbitals, r²SCAN's and not PBEsol's, were chosen here partly because they matched measured energies and volumes slightly better, in tests that may have included this crystal."], "values": {"formation energy": -0.64, "cohesive energy": 5.97}}]}, "without_a_value": [{"methods": ["AM05 in VASP"], "why": "Our set-up doesn't run it."}, {"methods": ["optB88-vdW in VASP"], "why": "Our set-up doesn't run it."}, {"methods": ["r²SCAN-L in VASP"], "why": "Our set-up doesn't run it."}, {"methods": ["OFR2 in VASP"], "why": "Our set-up doesn't run it."}, {"methods": ["AFQMC on cohesion, on r²SCAN in our DFT code"], "why": "Our set-up doesn't run it: As it's set up here, AFQMC walks closed shells at one k-point, so it takes only an insulator without moments, and this crystal isn't one."}, {"methods": ["diffusion Monte Carlo on cohesion, on r²SCAN in our DFT code"], "why": "Our set-up doesn't run it: As it's set up here, diffusion Monte Carlo takes only an insulator without moments, and this crystal isn't one."}]}